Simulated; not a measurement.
{"formula": "Tl3CuZn2F9", "space_group": "C2/m", "property": "electric field gradients and quadrupole couplings", "method": {"name": "r²SCAN+U (U = 3 eV on Cu)", "program": "dft", "known_error": "In our tests on 74 crystals, none a known magnet or with a U, 83 quadrupole couplings lay typically 10% from the measured ones, but small ones can be far off, and in four salts with nearly degenerate d orbitals Fe's Mössbauer splittings were mostly 1.6 to 3 times too large."}, "notes": ["The gradients are for atoms at rest. Vzz is the tensor's principal value of largest size. A coupling is the size of eQVzz/h, for the isotope's tabulated quadrupole moment Q (Stone, IAEA, INDC(NDS)-0833, 2021). A site's number counts its element's sites in the structure's order.", "Spin–orbit coupling is left out, which can move the gradients at and beside Tl. In our tests it moved some heavy elements' by next to nothing, and Bi's in Bi₂Se₃ by over half.", "We haven't compared a gradient at Tl1 and Tl2 with measurement, so the known error doesn't cover it.", "The gradients are those of the magnetic state, whose order, uneven filling of the orbitals or slight distortion can give a site a gradient or an asymmetry that the structure's symmetry forbids. Where it makes a site's atoms differ, the largest is given. An NQR line leaves out the hyperfine field of that order, which would split it.", "The remaining notes are on the crystal's structure and ground state.", "In our tests on five chlorides and bromides, the gap in r²SCAN with a U was up to 1.5 eV too narrow. We have tested no fluoride, whose gap may be several eV too narrow.", "r²SCAN+U can choose the wrong magnetic order, or give one to a crystal that really has none.", "Where Cu is beyond divalent, the gap and the moments can be false: r²SCAN with a U gave both to LaCuO₃, whose films are paramagnetic metals (Wang et al., arXiv:2504.07369, 2025).", "With a U, an order of the d orbitals can distort a crystal far more than it really does."], "caution": "Some of these results are doubtful; see the notes after them.", "values": {"sites": {"Tl1": {"Vzz_1e21_V_per_m2": 0.36, "asymmetry": 0.83}, "Tl2": {"Vzz_1e21_V_per_m2": 2.42, "asymmetry": 0.28}, "Cu": {"Vzz_1e21_V_per_m2": -25.4, "asymmetry": 0.01, "Vzz_axis": "at 90° to its shortest bond (to F)", "isotope": "63Cu", "quadrupole_coupling_size_MHz": 135, "highest_NQR_line_MHz": 67.5}, "Zn": {"Vzz_1e21_V_per_m2": -1.77, "asymmetry": 0.06, "isotope": "67Zn", "quadrupole_coupling_size_MHz": 5.23, "highest_NQR_line_MHz": 1.57}, "F1": {"Vzz_1e21_V_per_m2": 9.73, "asymmetry": 0.03}, "F2": {"Vzz_1e21_V_per_m2": 9.57, "asymmetry": 0.01}, "F3": {"Vzz_1e21_V_per_m2": 7.44, "asymmetry": 0.02}, "F4": {"Vzz_1e21_V_per_m2": 11.6, "asymmetry": 0.05}}}, "structure": {"cell": {"a": 10.261, "b": 5.744, "c": 7.156, "beta": 92.5}, "sites": [["Tl", "2a", 0, 0, 0], ["Tl", "4i", 0.3291, 0, 0.6645], ["Cu", "2c", 0, 0, 0.5], ["Zn", "4i", 0.3373, 0, 0.1647], ["F", "2b", 0, 0.5, 0], ["F", "4e", 0.25, 0.25, 0], ["F", "4i", 0.1844, 0, 0.327], ["F", "8j", 0.0749, 0.2417, 0.6644]], "relaxed_in": "r²SCAN+U (U = 3 eV on Cu)", "starting_structure": "a calculated one from the Alexandria database"}, "ground_state": {"method": "r²SCAN+U", "program": "dft", "energy_above_hull_meV_per_atom": 9, "magnetic_order": "antiferromagnetic"}, "notes_on_the_results": {"notes": ["By Löwdin's projections, Cu's d orbitals hold 9.16 electrons, and dxy + dx²−y² − (dxz + dyz)/2 − dz² is −0.79, with z along the axis of Vzz. These counts move charge from anions to cations, so they compare only between sites with like neighbours, and to about 0.03 electron. A positive imbalance makes Vzz more positive, but uneven p orbitals, which aren't counted, often outweigh it.", "Where the asymmetry is near 1, Vzz's sign and axis say little.", "The remaining notes are on the crystal's structure and ground state.", "The crystal's relaxation began in space group P-3m1 with 15 atoms in the primitive cell, and didn't keep that symmetry.", "The electrons with a U may settle in several states, and this is the lowest that a search found in this cell."]}, "run_times": {"this_property": ["r²SCAN+U single point with electric field gradients (30 atoms, 128 k-points, spin-polarised): 98 s on 16 vCPUs (Intel Xeon).", "r²SCAN+U single point (30 atoms, 128 k-points, spin-polarised): 3.0 min on 16 vCPUs (Intel Xeon).", "Together these used 73 vCPU-minutes."]}}